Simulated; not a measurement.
{"formula": "NbI5Br", "space_group": "Cm", "property": "orbital make-up of the electronic states", "method": {"name": "r²SCAN+rVV10, with Löwdin's projections of the states", "program": "our DFT code", "known_error": "In our tests on 61 crystals, our DFT code and VASP agreed within 0.05 eV on a centre and 1 point on a share nine times in ten, but another choice of orbitals often changes a share by 10 to 60% of itself, and typically moves a centre by 0.1 eV, or by 0.3 for an early metal's d and 0.7 for a metal's p."}, "notes": ["Our DFT code projects the states on free atoms' orbitals, made orthogonal by Löwdin's method, and our own script averages over energy, so counts and shares are approximate.", "A shell's centre is the mean energy of the middle 80% of its filled states, over all its element's atoms, and its marks are the means around their 10% and 90% points. Its count includes its share of the bonds, so a formally empty shell has one too.", "Energies are from the Fermi level, and states are counted down to −17 eV. A shell may have gaps between its marks, so its centre is a mean and needn't be a level. Weight in a distant band can pull a mark far out, and the centre too.", "Densities of states are of both spins, and are converged to about 5%, except beside narrow peaks and in dips. Those at the Fermi level are averaged over about 0.1 eV, so beside a steep edge they take in its tail.", "The rest of the states lies in shells that aren't named, such as most elements' outer s, or in no orbital, as between the atoms. Most metals' empty p shells aren't projected on, so their neighbours' counts and shares take in part of that weight.", "These states are calculated without spin–orbit coupling, which would split Br 4p and I 5p."], "caution": "The crystal's structure or ground state is in some doubt; see the notes after the results.", "structure": {"cell": {"a": 10.627, "b": 10.961, "c": 6.337, "beta": 122.93}, "sites": [["Nb", "2a", 0, 0, 0], ["I", "2a", 0.2706, 0, 0.9407], ["I", "2a", 0.3009, 0, 0.469], ["I", "2a", 0.7198, 0, 0.5913], ["I", "4b", 0.0365, 0.2396, 0.9678], ["Br", "2a", 0.9175, 0, 0.2884]], "relaxed_in": "r²SCAN+rVV10", "starting_structure": "a calculated one from the Alexandria database"}, "values": {"filled_shells": {"Nb 4d": {"electrons_per_atom": 3.9, "centre_eV": null, "lower_mark_eV": null, "upper_mark_eV": -1.7}, "I 5p": {"electrons_per_atom": 5.1, "centre_eV": -2.3, "lower_mark_eV": -4.2, "upper_mark_eV": -0.8}, "Br 4p": {"electrons_per_atom": 5.2, "centre_eV": -3.42, "lower_mark_eV": -4.7, "upper_mark_eV": -1.5}}, "states_at_the_fermi_level_per_eV_per_atom": 0.079, "mean_states_per_eV_per_atom_in_ranges_from_the_fermi_level": {"−1.5 to 0 eV": 0.84, "−0.3 to 0 eV": 0.078, "0 to 0.3 eV": 0.089, "0 to 1.5 eV": 0.65}, "shares_at_the_fermi_level_percent": {"I 5p": 74, "Nb 4d": 19, "Br 4p": 3, "the rest": 4}, "states_at_the_fermi_level_per_eV_per_atom_of_its_element": {"Nb 4d": 0.1, "I 5p": 0.082, "Br 4p": 0.015}}, "ground_state": {"method": "r²SCAN+rVV10", "program": "our DFT code", "energy_above_hull_meV_per_atom": 118, "magnetic_order": "none"}, "notes_on_the_results": {"notes": ["Part of Nb 4d lies far down, among the s bands, which pull its lower mark down to −7.8 eV, and can pull its centre too, which comes out at −3.49 eV, so neither is given as a value.", "Within 1.5 eV of the Fermi level the density of states, per eV and atom and averaged over about 0.1 eV, is highest (1.75) at +1.05 eV. It stays above half of that from +0.63 to +1.18 eV. Within 1.5 eV of the Fermi level it is lowest (0.078) at −0.10 eV.", "The remaining notes are on the crystal's structure and ground state.", "In our runs, under 1% of the halogen-rich crystals that began from a measured structure were metals without moments. So the real crystal may distort, split its valences or take moments, and have a gap, though HSE06 seldom opened one in such a metal's own structure."]}, "run_times": {"this_property": ["Our DFT code, r²SCAN+rVV10 single point with density of states (7 atoms, 175 k-points, 1,300-point k-mesh for the density of states): 1.9 min on 16 vCPUs (Intel Xeon)."]}}